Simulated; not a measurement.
{"formula": "B4H10", "space_group": "P2_1/c", "property": "spin–orbit splittings at the band edges", "method": {"name": "r²SCAN with spin–orbit coupling", "program": "dft", "known_error": "In our tests on 11 semiconductors with no atom heavier than tellurium, r²SCAN's split-off energies were typically 5% under the measured ones (in Carrier and Wei, arXiv:cond-mat/0403409), while its gaps are usually too narrow, and its spin splittings have had only one test against measurement (Sakano et al., arXiv:1205.3005)."}, "notes": ["The bands, and so the gap, were made self-consistent with spin–orbit coupling, with no atom moved.", "The crystal has an inversion, which with time reversal keeps every level twofold, so no band's spins are split.", "Coordinates of k are in the reciprocal axes of the conventional cell.", "The remaining notes are on the crystal's structure and ground state.", "In a crystal of molecules, the gap in r²SCAN+rVV10 was typically 35 to 45% narrower than by G₀W₀ in our tests."], "structure": {"cell": {"a": 5.64, "b": 9.886, "c": 8.805, "beta": 112.58}, "sites": [["B", "4e", 0.0694, 0.2083, 0.3918], ["B", "4e", 0.09, 0.5857, 0.2716], ["B", "4e", 0.2509, 0.7318, 0.2689], ["B", "4e", 0.3975, 0.5708, 0.2473], ["H", "4e", 0.0498, 0.565, 0.392], ["H", "4e", 0.0901, 0.1844, 0.5294], ["H", "4e", 0.1124, 0.0734, 0.3561], ["H", "4e", 0.1373, 0.7009, 0.6389], ["H", "4e", 0.192, 0.0156, 0.7336], ["H", "4e", 0.2351, 0.2275, 0.8733], ["H", "4e", 0.3073, 0.6994, 0.8877], ["H", "4e", 0.399, 0.5408, 0.1159], ["H", "4e", 0.4287, 0.0343, 0.1324], ["H", "4e", 0.442, 0.7096, 0.231]], "relaxed_in": "r²SCAN+rVV10", "starting_structure": "a calculated one from the Materials Project"}, "values": {"r²SCAN_gap_without_the_coupling_eV": 6.41, "r²SCAN_gap_with_the_coupling_eV": 6.41, "valence_top_at": "near k = (0.5, 0, −0.17)", "conduction_bottom_at": "Γ", "valence_spin_splitting_meV": 0, "valence_spin_splitting_coefficient_α_eV_Å": 0, "conduction_spin_splitting_meV": 0, "conduction_spin_splitting_coefficient_α_eV_Å": 0}, "ground_state": {"method": "r²SCAN+rVV10", "program": "dft", "energy_above_hull_meV_per_atom": 7, "magnetic_order": "none"}, "notes_on_the_results": {"notes": ["Without the coupling, neither edge is a threefold level that lies clear of the other bands, so no split-off energy is given."]}, "run_times": {"this_property": ["r²SCAN single point, 2 runs (56 atoms): 6 s (24 k-points) and 12 s (90 k-points) on 16 vCPUs (AMD EPYC).", "r²SCAN single point with band energies, 2 runs (56 atoms, 24 k-points): 7 s (bands at 10 k-points) and 13 s (bands at 79 k-points) on 16 vCPUs (AMD EPYC).", "r²SCAN+SOC single point with band energies (56 atoms, 24 k-points, with a search for the band edges over many further k-points): 14 s on 16 vCPUs (AMD EPYC).", "Together these used 14 vCPU-minutes."]}}